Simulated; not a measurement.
{"formula": "LaRh2GaGe", "space_group": "I4mm", "property": "band gap", "method": {"name": "HSE06, without phonons or spin–orbit coupling", "program": "dft", "known_error": "In our tests HSE06 closed several narrow gaps, of up to 0.3 eV, and an optical one of 0.75 eV. A zero can also be false where the real crystal has a lower symmetry."}, "values": {"band_gap_eV": 0.0}, "structure": {"cell": {"a": 4.241, "c": 10.442}, "sites": [["La", "2a", 0, 0, 0], ["Rh", "4b", 0, 0.5, 0.2465], ["Ga", "2a", 0, 0, 0.3691], ["Ge", "2a", 0, 0, 0.6296]], "relaxed_in": "r²SCAN", "starting_structure": "a calculated one from the Open Quantum Materials Database"}, "ground_state": {"method": "r²SCAN", "program": "dft", "energy_above_hull_meV_per_atom": 0, "band_gap_eV": 0.0, "magnetic_order": "none"}, "run_times": {"this_property": ["HSE06 single point with band energies (5 atoms, 147 k-points, bands at 8 k-points): 14 min on 16 vCPUs (AMD EPYC)."]}}